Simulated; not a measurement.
{"formula": "BaMg6Ag4", "space_group": "P-6m2", "property": "surface energy and work function", "of": {"face": "(1 0 -1 0)", "terminations": ["half a plane of Ba, with 2 Mg at 1.41 Å beneath it as cut", "half a plane of Ba, with Mg at 0.46 Å beneath it as cut"]}, "method": {"name": "r²SCAN on a slab", "program": "dft", "known_error": "In our r²SCAN tests, work functions were 0.2 eV too low on average and up to 0.7 (37 faces of 16 crystals), and five elements' mean surface energies within 21% of measurement; compounds' are untested."}, "notes": ["The surface stress is rough: in our test on one face of a metal, it went from 0.8 to 1.9 N/m with the mesh and the thickness.", "The cut leaves half of one plane on each side, and a face that ends in a whole plane can have very different values.", "The slab's two sides differ, so its energy and stress are their means, and any pair of numbers is in the order of the terminations.", "The slab is bare and stoichiometric. A learned potential (PET-OMat) chose its cut and starting positions, from which r²SCAN relaxed it, with its middle held. A reconstruction may have been missed, and no other thickness was tried."], "values": {"mean_surface_energy_J_per_m2": 0.76, "work_function_eV": [2.61, 2.96], "mean_tensile_surface_stress_averaged_over_directions_N_per_m": 0.7, "outer_atoms_move_out_from_slab_middle_A": [{"Ba": -0.14}, {"Ba": -0.02}]}, "structure": {"cell": {"a": 7.949, "c": 4.58}, "sites": [["Ba", "1a", 0, 0, 0], ["Mg", "3j", 0.5332, 0.4668, 0], ["Mg", "3k", 0.2053, 0.7947, 0.5], ["Ag", "1c", "1/3", "2/3", 0], ["Ag", "3k", 0.7912, 0.2088, 0.5]], "relaxed_in": "r²SCAN", "starting_structure": "a calculated one from the Alexandria database", "slab": {"atoms": 44, "thickness_A": 13.8, "surface_cell": {"a": 4.58, "b": 15.9, "gamma": 90.0}}}, "ground_state": {"method": "r²SCAN", "program": "dft", "energy_above_hull_meV_per_atom": 31, "magnetic_order": "none"}, "notes_on_the_results": {"notes": ["The cut breaks 16.5 Ba–Mg (3.64 to 4.00 Å), 11.0 Mg–Mg (3.33 Å), 8.2 Ba–Ag (3.68 Å) and 8.2 Mg–Ag (2.75 to 2.85 Å) bonds per nm², for the two new faces together.", "Another cut of this face gives 0.7 J/m², as the mean of its two sides."]}, "run_times": {"this_property": ["The learned potential PET-OMat, first guess at the structure, which DFT may not use (11 atoms): 9 s on 4 vCPUs (AMD EPYC).", "The learned potential PET-OMat, screening and relaxations of candidate slabs, 3 runs (at most 112 atoms): from 34 s (1 face) to 4.5 min (11 faces) on 16 vCPUs (AMD EPYC), summing to 6.0 min.", "r²SCAN relaxation in a fixed cell, 4 runs (cell with vacuum, 4 steps): from 22 s (22 atoms, 40 k-points) to 46 s (33 atoms, 24 k-points) on 16 vCPUs (AMD EPYC), summing to 2.2 min.", "r²SCAN single point, 5 runs: from 63 s (22 atoms, 84 k-points, cell with vacuum) to 3.2 min (33 atoms, 48 k-points, cell with vacuum) on 16 vCPUs, summing to 8.3 min.", "r²SCAN single point, 3 runs (11 atoms): from 31 s (735 k-points) to 1.8 min (840 k-points) on 4 vCPUs (AMD EPYC), summing to 4.1 min.", "Together these used 4.7 vCPU-hours.", "These runs were for 4 cuts of its faces together."]}}